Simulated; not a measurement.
{"formula": "RbYGeSe3", "space_group": "P2_1/m", "property": "vacancy", "of": {"defect": "Ge vacancy", "charge": 0}, "method": {"name": "r²SCAN+rVV10 supercell, relaxed in a fixed cell", "program": "dft", "known_error": "In 25 pure metals the vacancy's energy was 0.3 eV from the measured one on average and up to 1.1 eV off, and five vacancies other than O's in compounds with a gap were 0.2 to 1.1 eV too low; no alloy or metallic compound was checked, and of magnetic compounds only two oxides, whose O vacancies were 0.3 and 0.9 eV too high."}, "notes": ["It is in a supercell of 72 atoms that repeats every 11.5 Å.", "Only the neutral defect was calculated, though in a crystal with a gap a charged one may cost less.", "The remaining notes are on the crystal's structure and ground state.", "The gap in r²SCAN+rVV10 is typically 20 to 30% too narrow, by our tests."], "caution": "Some of these results are doubtful; see the notes after them.", "structure": {"cell": {"a": 8.725, "b": 4.021, "c": 11.098, "beta": 110.06}, "sites": [["Rb", "2e", 0.2345, 0.25, 0.2809], ["Y", "2e", 0.6355, 0.25, 0.1567], ["Ge", "2e", 0.1262, 0.25, 0.5572], ["Se", "2e", 0.1126, 0.25, 0.7738], ["Se", "2e", 0.6062, 0.25, 0.8956], ["Se", "2e", 0.6709, 0.25, 0.4251]], "relaxed_in": "r²SCAN+rVV10", "starting_structure": "a calculated one from the Alexandria database"}, "values": {"formation_energy_with_its_atom_put_in_its_element_eV": 1.67, "the_same_with_no_atom_moved_eV": 2.48, "element_as": "Ge (space group Fd-3m)", "change_of_net_moment_muB": 0.0}, "ground_state": {"method": "r²SCAN+rVV10", "program": "dft", "energy_above_hull_meV_per_atom": 27, "magnetic_order": "none"}, "notes_on_the_results": {"notes": ["Relaxing moves the nearest atoms: 3 Se by 0.21 Å outwards; 2 Ge by 0.07 Å outwards.", "The crystal's gap in r²SCAN+rVV10 is 1.20 eV, and the vacancy leaves 2.0 empty states about 0.2 eV above the valence band.", "A learned potential (PET-OMat) gave DFT its first guess. It also pushed the atoms around this vacancy to look for other minima, and the lowest that it reached in that way led DFT to the same energy as another starting structure. From the undistorted crystal, DFT reached the same energy. Two further starting structures for DFT had a new bond between two of the vacancy's anions. Those gave no clearly lower form. Also relaxed: the same site from a starting structure with bonded anions, 0.15 eV higher (its largest move is Se's 1.08 Å and its shortest new contact is Se–Se at 2.40 Å). A hybrid might put the form with bonded anions lowest, since a functional without exact exchange favours holes that are spread out. HSE with 34.5% exact exchange and spin–orbit coupling puts the Te–Te pair of CdTe's Cd vacancy 0.52 eV under the tetrahedral form (Kavanagh et al., arXiv:2103.00984).", "The crystal lies above a mixture that has elemental Ge, so Ge's chemical potential in it may be above the element's, which would raise the energy by as much."]}, "run_times": {"this_property": ["The learned potential PET-OMat, relaxations of a supercell with a vacancy (71 atoms, 1 defect position): 39 s on 16 vCPUs (Intel Xeon).", "r²SCAN+rVV10 relaxation in a fixed cell, 6 runs (4 k-points): from 48 s to 66 s (both of those: 71 atoms, 8 steps) on 16 vCPUs, summing to 5.6 min.", "r²SCAN+rVV10 single point, 13 runs (71 atoms): from 21 s (4 k-points) to 97 s (4 k-points, spin-polarised) on 16 vCPUs, summing to 13 min.", "r²SCAN+rVV10 single point, 2 runs (12 atoms): 10 s (24 k-points) and 17 s (72 k-points) on 4 vCPUs (Intel Xeon).", "Together these used 5.1 vCPU-hours.", "Its runs, timed or not, include those on the perfect crystal, but not any shared ones behind its element's energy."]}}